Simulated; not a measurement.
{"material": "amorphous SiO₂/largely crystalline HfO₂ with an oxide layer of 50% Ca and 50% Dy", "family": "dipole layers between amorphous silica and largely crystalline hafnia", "design": {"dopant": "Ca", "codopant": "Dy", "share": 50}, "added_cations_1e14_per_cm2": {"Ca": 3.63, "Dy": 3.63}, "method": "Learned potentials made this structure. NEP89 quenched the two films, and PET-MAD relaxed them, and then, with every mass set to 25 u, melted the middle of the stack at 5000 K, held it at 3200 K for 4.5 ps, cooled it to 1400 K in 9 ps and then to 100 K, and relaxed it. r²SCAN in our DFT code at 500 eV (PAW, Γ point, dipole correction) then relaxed it for up to 12 steps, towards 0.12 eV/Å. Atoms tagged 0 stayed where the potentials put them, and those tagged 2 moved as one body. The undoped stacks' and crystalline oxides' values were calculated beforehand in our DFT code, with the same PAW files. A threshold shift is the vacuum step of a blank, which is the same stack with a layer of HfO₂, less this stack's. The learned potential is poor for open 4f shells, so it melted Y in place of Dy, and only the DFT relaxation tells the two apart. There Dy is trivalent, with its 4f electrons held in the core, so their levels are left out of the gap.", "check_against_measurements": "This method missed its check: for six elements, differences between mean shifts were 0.32 V off, where 0.25 was allowed and predicting no change gives 0.44. That supports a large change's direction, and not its size. The other quantities are unchecked. No measured shift was compared for Ca. Measured with Dy alone, in other stacks: about −0.25 V from a 1 nm cap, of which an unknown share reached the interface (Van Elshocht et al., Journal of Vacuum Science and Technology B 27, 209, 2009).", "limits": "There is no silicon channel, gate metal or fixed charge, and the layer was put at the interface by hand. The potentials have no explicit long-range electrostatics. PET-MAD's energies favour large dipoles more than r²SCAN's do, so it probably exaggerates differences between layers. The slab's free faces can set its gap. The melt's height is fixed by an assumed volume for each oxide, which the added thickness mostly repeats.", "note": "This is one small glass. Its step scatters from glass to glass by 0.6 to 1.2 V, depending on the layer, so only the mean of many is a prediction. A state's shares are as our DFT code divides it among the atoms, and another division would give other shares.", "caution": "Some of these results are doubtful; see the notes after them.", "zero_of_the_shifts": "The blank only adds HfO₂ to HfO₂, which should shift nothing, yet its vacuum step lies 0.26 ± 0.05 V from that of the stack with no layer, for an unknown cause. So the zero of these shifts is unsure by about that much, and those from the blank were mostly more negative than the measured ones.", "threshold_shift_of_all_cells_V": {"mean": -0.68, "standard_error": 0.082, "cells": 128, "mean_from_the_stack_with_no_layer": -0.415}, "r2SCAN": {"vacuum_step_hafnia_less_silica_eV": -1.038, "slab_gap_eV": 4.237, "highest_filled_state_shares": {"O": 0.92, "Si": 0.0, "Hf": 0.06, "Ca": 0.01, "Dy": 0.0}, "lowest_empty_state_shares": {"O": 0.41, "Si": 0.0, "Hf": 0.59, "Ca": 0.0, "Dy": 0.0}, "threshold_shift_V": -0.602, "largest_force_left_eV_per_angstrom": 0.136, "dopants": {"Ca": {"effective_coordination_number": 5.01, "oxygen_bond_angstrom": 2.339, "share_of_its_oxygens_on_Si": 0.39, "share_of_its_oxygens_on_Hf": 0.72}, "Dy": {"effective_coordination_number": 4.88, "oxygen_bond_angstrom": 2.223, "share_of_its_oxygens_on_Si": 0.8, "share_of_its_oxygens_on_Hf": 0.4}}, "Si_O_Si_bridges": 40, "oxygens_on_one_Si": 16, "O_O_bonds": 0}, "HSE06_on_that_structure": {"vacuum_step_hafnia_less_silica_eV": -1.173, "slab_gap_eV": 5.205}, "structure_from_the_learned_potentials": {"cell_angstrom": [10.5, 10.5, 29.0], "elements": "O O Si O Si O Si O O O O Si O Si O O Si O O O O O O Si O O O O Si O O O Si Si Si O O Si O O Si O Si O O Si Si O O Si O Si Si O Si Si O O O O O O O O O O O Si O O Si Si O O Hf Hf O O O Hf Hf O O O O Hf Hf O Hf O Hf Hf O O O O O O O Hf Hf O O O O O O O O O Hf Hf O O O Hf Hf O O Hf O Hf O O O O Hf O Hf Hf O Hf Hf O O O O O Hf O Hf O O O Ca Dy O O O O O Ca Dy O O Ca Dy O O Dy Ca O", "tags": "000011001110110101010000001100001000010110110011101011110100011001001010111221221112122122212111212211112111122112121222212221112221122212121221111111111111111111", "positions_angstrom": [[2.664, 7.051, 7.512], [5.564, 3.476, 7.984], [6.219, 0.589, 7.014], [2.446, 10.055, 8.924], [3.51, 6.093, 13.568], [9.676, 10.479, 9.275], [6.163, 3.412, 6.483], [1.375, 8.033, 5.479], [9.365, 9.657, 12.386], [6.39, 6.407, 10.038], [6.471, 4.532, 13.892], [8.824, 4.387, 7.301], [5.692, 8.333, 11.718], [5.859, 5.161, 15.301], [7.292, 1.156, 8.126], [8.815, 7.045, 10.27], [5.41, 6.345, 5.99], [3.962, 7.125, 9.874], [6.736, 7.254, 5.68], [4.778, 1.806, 14.958], [0.376, 8.959, 7.731], [8.032, 5.595, 7.981], [9.531, 3.603, 8.542], [0.558, 3.048, 8.564], [3.46, 4.846, 8.562], [6.916, 9.828, 6.279], [4.264, 5.324, 14.85], [4.532, 3.39, 10.436], [0.179, 8.973, 6.133], [4.008, 6.889, 5.296], [3.392, 2.081, 8.584], [5.607, 4.732, 5.666], [3.84, 1.169, 13.829], [7.649, 8.38, 6.471], [3.836, 6.4, 8.439], [9.908, 4.815, 6.161], [5.872, 1.86, 6.017], [2.466, 9.11, 14.386], [5.21, 6.528, 7.588], [0.852, 9.146, 10.603], [7.979, 4.543, 13.323], [7.77, 8.082, 8.082], [5.156, 7.031, 11.01], [6.55, 6.433, 15.863], [9.162, 8.438, 5.834], [3.307, 0.58, 7.961], [7.684, 6.775, 9.096], [1.312, 9.446, 13.275], [2.446, 2.004, 14.047], [0.934, 4.253, 6.055], [8.537, 6.035, 12.89], [4.21, 3.451, 8.847], [8.182, 0.621, 9.426], [8.378, 2.004, 10.243], [0.718, 9.755, 9.113], [0.272, 8.966, 12.124], [0.987, 2.714, 5.434], [4.499, 6.132, 12.247], [1.383, 4.032, 7.585], [1.86, 5.415, 5.422], [4.829, 0.07, 7.71], [1.033, 2.912, 10.072], [0.12, 7.342, 12.274], [2.594, 0.757, 6.506], [7.766, 3.491, 6.502], [7.065, 10.453, 10.397], [0.278, 0.039, 5.626], [2.464, 6.873, 5.892], [7.839, 3.724, 11.924], [0.528, 1.597, 7.815], [9.518, 6.389, 11.589], [1.073, 1.298, 6.285], [0.161, 8.787, 18.025], [0.368, 2.53, 12.539], [8.963, 5.445, 19.554], [2.52, 8.708, 23.284], [1.05, 8.711, 21.89], [2.094, 5.064, 17.925], [9.02, 8.719, 21.683], [2.522, 1.706, 23.283], [9.323, 8.717, 19.57], [10.347, 0.005, 20.102], [2.561, 10.249, 19.131], [1.374, 10.459, 23.704], [7.254, 4.836, 18.916], [2.521, 5.204, 23.281], [10.438, 3.457, 22.168], [2.6, 7.272, 18.986], [7.775, 5.21, 23.268], [3.819, 6.957, 23.653], [5.184, 6.959, 22.178], [3.49, 1.705, 19.504], [3.818, 10.457, 23.659], [7.339, 2.069, 18.738], [1.899, 9.735, 15.831], [3.737, 10.057, 13.989], [9.021, 1.709, 21.686], [0.925, 6.889, 15.935], [1.053, 5.207, 21.885], [5.182, 10.458, 22.18], [0.873, 3.442, 18.074], [7.951, 10.158, 19.173], [4.956, 0.071, 20.075], [10.07, 5.212, 17.925], [3.766, 8.712, 21.698], [10.409, 6.936, 20.06], [4.652, 5.072, 18.012], [4.856, 3.414, 20.058], [7.07, 0.444, 16.386], [6.296, 8.71, 21.884], [5.185, 3.458, 22.177], [9.714, 3.158, 11.162], [9.955, 3.392, 19.832], [6.298, 1.707, 21.891], [8.101, 7.26, 19.058], [10.44, 6.959, 22.166], [3.947, 8.704, 19.559], [9.071, 6.962, 23.636], [6.628, 10.456, 23.702], [7.773, 8.71, 23.269], [9.024, 5.21, 21.683], [3.428, 5.288, 19.503], [1.374, 3.459, 23.704], [9.07, 10.461, 23.646], [3.77, 1.705, 21.697], [10.243, 1.434, 17.796], [1.274, 10.486, 17.637], [2.266, 1.847, 17.696], [7.776, 1.707, 23.274], [10.436, 10.461, 22.171], [3.818, 3.454, 23.653], [6.276, 0.2, 18.138], [9.078, 1.502, 19.498], [6.298, 5.21, 21.883], [6.629, 3.462, 23.699], [1.377, 6.956, 23.699], [4.89, 6.921, 20.078], [9.069, 3.46, 23.639], [0.935, 6.778, 17.797], [3.77, 5.204, 21.697], [5.953, 3.526, 18.344], [1.052, 1.71, 21.889], [6.63, 6.96, 23.697], [4.845, 1.747, 17.985], [6.202, 6.852, 17.995], [2.514, 3.12, 12.006], [8.921, 3.739, 14.36], [2.31, 3.394, 19.71], [10.246, 5.045, 11.152], [6.006, 3.796, 16.247], [4.232, 1.646, 12.316], [0.289, 1.927, 14.644], [6.25, 2.16, 11.312], [6.931, 1.111, 13.088], [2.998, 7.568, 14.102], [0.366, 5.283, 14.661], [6.878, 2.037, 15.052], [0.967, 3.518, 16.03], [2.323, 5.026, 13.216], [7.246, 9.606, 12.364], [3.327, 3.272, 16.012], [5.234, 8.944, 18.047]]}, "structure_after_r2SCAN": {"cell_angstrom": [10.5, 10.5, 29.0], "elements": "O O Si O Si O Si O O O O Si O Si O O Si O O O O O O Si O O O O Si O O O Si Si Si O O Si O O Si O Si O O Si Si O O Si O Si Si O Si Si O O O O O O O O O O O Si O O Si Si O O Hf Hf O O O Hf Hf O O O O Hf Hf O Hf O Hf Hf O O O O O O O Hf Hf O O O O O O O O O Hf Hf O O O Hf Hf O O Hf O Hf O O O O Hf O Hf Hf O Hf Hf O O O O O Hf O Hf O O O Ca Dy O O O O O Ca Dy O O Ca Dy O O Dy Ca O", "tags": "000011001110110101010000001100001000010110110011101011110100011001001010111221221112122122212111212211112111122112121222212221112221122212121221111111111111111111", "positions_angstrom": [[2.664, 7.051, 7.512], [5.564, 3.476, 7.984], [6.219, 0.589, 7.014], [2.446, 10.055, 8.924], [3.636, 5.946, 13.38], [9.752, 10.402, 9.24], [6.163, 3.412, 6.483], [1.375, 8.033, 5.479], [9.49, 9.666, 12.4], [6.492, 6.5, 10.028], [6.412, 4.388, 13.468], [8.824, 4.387, 7.301], [5.697, 8.404, 11.673], [6.008, 5.027, 14.934], [7.292, 1.156, 8.126], [9.038, 6.98, 10.082], [5.41, 6.345, 5.99], [4.008, 7.149, 9.848], [6.736, 7.254, 5.68], [5.138, 1.663, 14.583], [0.376, 8.959, 7.731], [8.032, 5.595, 7.981], [9.531, 3.603, 8.542], [0.558, 3.048, 8.564], [3.46, 4.846, 8.562], [6.916, 9.828, 6.279], [4.379, 5.205, 14.686], [4.521, 3.388, 10.42], [0.179, 8.973, 6.133], [4.008, 6.889, 5.296], [3.392, 2.081, 8.584], [5.607, 4.732, 5.666], [4.16, 0.959, 13.53], [7.649, 8.38, 6.471], [3.836, 6.4, 8.439], [9.908, 4.815, 6.161], [5.872, 1.86, 6.017], [2.68, 8.956, 14.199], [5.21, 6.528, 7.588], [0.911, 9.053, 10.572], [7.796, 4.619, 12.71], [7.77, 8.082, 8.082], [5.233, 7.087, 10.954], [6.786, 6.295, 15.384], [9.162, 8.438, 5.834], [3.307, 0.58, 7.961], [7.765, 6.78, 9.067], [1.472, 9.408, 13.17], [2.791, 1.807, 13.803], [0.934, 4.253, 6.055], [8.301, 6.161, 12.514], [4.21, 3.451, 8.847], [8.287, 0.557, 9.373], [8.597, 1.873, 10.242], [0.764, 9.703, 9.108], [0.35, 8.906, 12.093], [0.987, 2.714, 5.434], [4.671, 6.08, 12.128], [1.383, 4.032, 7.585], [1.86, 5.415, 5.422], [4.829, 0.07, 7.71], [0.998, 2.895, 10.09], [0.135, 7.3, 12.255], [2.594, 0.757, 6.506], [7.766, 3.491, 6.502], [7.176, 10.331, 10.286], [0.278, 0.039, 5.626], [2.464, 6.873, 5.892], [7.664, 3.89, 11.284], [0.528, 1.597, 7.815], [9.578, 6.362, 11.482], [1.073, 1.298, 6.285], [0.382, 8.469, 17.536], [0.571, 2.32, 12.569], [9.267, 5.191, 19.078], [2.857, 8.461, 22.783], [1.387, 8.464, 21.389], [2.372, 4.792, 17.414], [9.358, 8.472, 21.182], [2.859, 1.459, 22.782], [9.569, 8.445, 19.075], [10.694, -0.243, 19.526], [2.868, 10.015, 18.839], [1.712, 10.212, 23.204], [7.521, 4.598, 18.544], [2.858, 4.957, 22.78], [10.775, 3.21, 21.667], [2.91, 7.048, 18.435], [8.112, 4.962, 22.767], [4.156, 6.71, 23.153], [5.521, 6.711, 21.677], [3.816, 1.475, 19.048], [4.155, 10.21, 23.158], [7.667, 1.841, 18.105], [2.109, 9.56, 15.638], [3.976, 9.874, 13.828], [9.358, 1.461, 21.185], [1.112, 6.521, 15.404], [1.39, 4.96, 21.384], [5.519, 10.211, 21.68], [1.135, 3.184, 17.645], [8.222, 9.934, 18.695], [5.313, -0.17, 19.568], [10.335, 4.946, 17.437], [4.104, 8.465, 21.197], [10.697, 6.689, 19.573], [4.927, 4.826, 17.55], [5.19, 3.142, 19.59], [7.349, 0.171, 15.828], [6.634, 8.462, 21.384], [5.522, 3.21, 21.677], [9.73, 3.055, 11.385], [10.247, 3.143, 19.363], [6.636, 1.459, 21.39], [8.391, 6.996, 18.549], [10.777, 6.711, 21.666], [4.261, 8.47, 19.063], [9.409, 6.714, 23.135], [6.966, 10.209, 23.202], [8.111, 8.462, 22.769], [9.362, 4.963, 21.182], [3.696, 5.083, 19.011], [1.711, 3.211, 23.204], [9.407, 10.214, 23.145], [4.108, 1.458, 21.196], [10.47, 1.2, 17.352], [1.443, 10.234, 17.486], [2.506, 1.563, 17.35], [8.113, 1.46, 22.773], [10.773, 10.214, 21.67], [4.156, 3.207, 23.153], [6.56, -0.035, 17.587], [9.314, 1.257, 19.018], [6.636, 4.962, 21.383], [6.966, 3.215, 23.198], [1.714, 6.708, 23.198], [5.189, 6.688, 19.58], [9.406, 3.213, 23.138], [1.204, 6.502, 17.247], [4.108, 4.957, 21.196], [6.256, 3.298, 17.894], [1.39, 1.462, 21.388], [6.968, 6.713, 23.196], [5.132, 1.523, 17.488], [6.483, 6.617, 17.539], [2.652, 2.907, 11.814], [8.927, 3.689, 13.46], [2.638, 3.192, 19.261], [10.314, 4.958, 11.328], [6.344, 3.678, 15.841], [4.429, 1.33, 11.976], [0.794, 1.204, 14.444], [6.324, 2.085, 10.966], [7.172, 1.179, 12.727], [3.142, 7.428, 13.88], [0.498, 4.807, 14.198], [7.229, 1.957, 14.683], [1.122, 3.131, 15.628], [2.523, 4.83, 12.972], [7.339, 9.585, 12.3], [3.572, 3.069, 15.66], [5.524, 8.711, 17.532]]}, "notes_on_the_results": {"known_limit": "Where our DFT code holds a lanthanide's 4f shell in the core, it uses pslibrary's PAW files with an added f projector. That projector was set by agreement with VASP, so a repeat in VASP isn't wholly independent. "}, "run_times": ["melt and quench of 2 cells with the learned potential PET-MAD, 64 runs (162 atoms): 2,986 to 5,353 s each on 4 vCPUs (AMD EPYC, Intel Xeon).", "r²SCAN relaxation in our DFT code, 128 runs (162 atoms): 137 to 1,012 s each on 16 vCPUs (AMD EPYC, Intel Xeon).", "HSE06 single point in our DFT code, 4 runs (162 atoms): 480 to 729 s each on 16 vCPUs (AMD EPYC)."]}